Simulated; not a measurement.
{"series": "on amorphous Ta₂O₅ with 4.7 OH per nm²: ZrL₄ binds at O–H and loses L as HL", "what_changes": "the ligand L", "about": "These values are gathered from the members' own records, and the series may have further members that aren't given here. A pair of members is compared in the methods that have both. The methods disagree on it if two put it in opposite orders, each by more than any stated margin, and it's otherwise too close to tell if one is within that margin. Signs are counted likewise. A percentage is null where the mean size is within the margin. Agreement between methods doesn't show that they're right.", "quantities": [{"quantity": "the largest rise on the whole way from the reactants to the products, any desorption included, in eV", "methods_and_checks": ["Plane-wave PAW DFT on slabs in the DFT code, with no zero-point terms. A learned potential proposed the structures, r²SCAN+rVV10 converged them, and any other method is a single point on those. This sort of step missed our check against measurements. Against 4 measured apparent activation energies, of silanes with silica's OH and of water with Al–CH₃, with zero-point terms added, r²SCAN+rVV10 was off by 0.27 eV on average (31% of their mean size), and too low in 2. On the same structures the error was 0.26 eV (30%) in HSE06-D3(BJ), 0.28 eV (33%) in rev-vdW-DF2, 0.48 eV (56%) in RPBE. Of 5 differences over 0.3 eV between those cases, r²SCAN+rVV10 had the right sign in 3, and was off by 0.45 eV (55%) on average. One reference was measured in supercritical CO₂, and one is our slope through two measured rates. No barrier of a metal precursor, or on a nitride, was checked. As a rough test of energies, one molecule's ligand exchanges in r²SCAN+rVV10 released this share of a whole cycle's measured heat, which includes the film's condensation: 72% for Al₂O₃. RPBE has no dispersion term, so can put a state that dispersion binds, as it does a large adsorbed molecule, far too high. The methods' agreement is therefore also counted without it."], "members": [{"member": "NEtMe", "note": "No saddle was found. Its own record lists a doubt. Its largest rise ends at a product far above its lowest. It lies at whichever site of one amorphous patch its own search chose, so a difference from another member can be that of their sites.", "r²SCAN+rVV10": 1.12, "HSE06-D3(BJ)": 0.99, "rev-vdW-DF2": 0.96, "RPBE": 0.0, "ωB97M-V": 1.16}, {"member": "NMe₂", "note": "Its own record lists a doubt. It lies at whichever site of one amorphous patch its own search chose, so a difference from another member can be that of their sites.", "r²SCAN+rVV10": 0.41, "HSE06-D3(BJ)": 0.32, "rev-vdW-DF2": 0.35, "RPBE": 0.47, "ωB97M-V": 0.47}], "agreement": {"margin": 0.03, "all methods but RPBE": {"on_each_member's_sign": {"agree": 2, "disagree": 0}, "on_each_pair's_order": {"agree": 1, "disagree": 0}}, "all methods": {"on_each_member's_sign": {"agree": 1, "disagree": 0, "too_close_to_tell": 1}, "on_each_pair's_order": {"agree": 0, "disagree": 1}}, "HSE06-D3(BJ) against r²SCAN+rVV10": {"on_each_member's_sign": {"agree": 2, "disagree": 0}, "on_each_pair's_order": {"agree": 1, "disagree": 0}, "mean_difference": -0.11, "mean_absolute_difference_as_percent_of_the_mean_size": 14.4, "mean_absolute_difference_in_changes_between_members_as_percent_of_their_mean_size": 5.6}, "rev-vdW-DF2 against r²SCAN+rVV10": {"on_each_member's_sign": {"agree": 2, "disagree": 0}, "on_each_pair's_order": {"agree": 1, "disagree": 0}, "mean_difference": -0.11, "mean_absolute_difference_as_percent_of_the_mean_size": 14.4, "mean_absolute_difference_in_changes_between_members_as_percent_of_their_mean_size": 14.1}, "ωB97M-V against r²SCAN+rVV10": {"on_each_member's_sign": {"agree": 2, "disagree": 0}, "on_each_pair's_order": {"agree": 1, "disagree": 0}, "mean_difference": 0.05, "mean_absolute_difference_as_percent_of_the_mean_size": 6.5, "mean_absolute_difference_in_changes_between_members_as_percent_of_their_mean_size": 2.8}, "RPBE against r²SCAN+rVV10": {"on_each_member's_sign": {"agree": 1, "disagree": 0, "too_close_to_tell": 1}, "on_each_pair's_order": {"agree": 0, "disagree": 1}, "mean_difference": -0.53, "mean_absolute_difference_as_percent_of_the_mean_size": 77.1, "mean_absolute_difference_in_changes_between_members_as_percent_of_their_mean_size": 166.2}}}, {"quantity": "the reaction energy, in eV", "methods_and_checks": ["Plane-wave PAW DFT on slabs in the DFT code, with no zero-point terms. A learned potential proposed the structures, r²SCAN+rVV10 converged them, and any other method is a single point on those. This sort of step missed our check against measurements. Against 4 measured apparent activation energies, of silanes with silica's OH and of water with Al–CH₃, with zero-point terms added, r²SCAN+rVV10 was off by 0.27 eV on average (31% of their mean size), and too low in 2. On the same structures the error was 0.26 eV (30%) in HSE06-D3(BJ), 0.28 eV (33%) in rev-vdW-DF2, 0.48 eV (56%) in RPBE. Of 5 differences over 0.3 eV between those cases, r²SCAN+rVV10 had the right sign in 3, and was off by 0.45 eV (55%) on average. One reference was measured in supercritical CO₂, and one is our slope through two measured rates. No barrier of a metal precursor, or on a nitride, was checked. As a rough test of energies, one molecule's ligand exchanges in r²SCAN+rVV10 released this share of a whole cycle's measured heat, which includes the film's condensation: 72% for Al₂O₃. RPBE has no dispersion term, so can put a state that dispersion binds, as it does a large adsorbed molecule, far too high. The methods' agreement is therefore also counted without it."], "members": [{"member": "NEtMe", "note": "Its own record lists a doubt. Its largest rise ends at a product far above its lowest. It lies at whichever site of one amorphous patch its own search chose, so a difference from another member can be that of their sites.", "r²SCAN+rVV10": -2.36, "HSE06-D3(BJ)": -2.49, "rev-vdW-DF2": -2.16, "RPBE": -0.93, "ωB97M-V": -2.35}, {"member": "NMe₂", "note": "Its own record lists a doubt. It lies at whichever site of one amorphous patch its own search chose, so a difference from another member can be that of their sites.", "r²SCAN+rVV10": -1.78, "HSE06-D3(BJ)": -1.88, "rev-vdW-DF2": -1.56, "RPBE": -0.58, "ωB97M-V": -1.74}], "agreement": {"margin": 0.03, "all methods but RPBE": {"on_each_member's_sign": {"agree": 2, "disagree": 0}, "on_each_pair's_order": {"agree": 1, "disagree": 0}}, "all methods": {"on_each_member's_sign": {"agree": 2, "disagree": 0}, "on_each_pair's_order": {"agree": 1, "disagree": 0}}, "HSE06-D3(BJ) against r²SCAN+rVV10": {"on_each_member's_sign": {"agree": 2, "disagree": 0}, "on_each_pair's_order": {"agree": 1, "disagree": 0}, "mean_difference": -0.115, "mean_absolute_difference_as_percent_of_the_mean_size": 5.6, "mean_absolute_difference_in_changes_between_members_as_percent_of_their_mean_size": 5.2}, "rev-vdW-DF2 against r²SCAN+rVV10": {"on_each_member's_sign": {"agree": 2, "disagree": 0}, "on_each_pair's_order": {"agree": 1, "disagree": 0}, "mean_difference": 0.21, "mean_absolute_difference_as_percent_of_the_mean_size": 10.1, "mean_absolute_difference_in_changes_between_members_as_percent_of_their_mean_size": 3.4}, "ωB97M-V against r²SCAN+rVV10": {"on_each_member's_sign": {"agree": 2, "disagree": 0}, "on_each_pair's_order": {"agree": 1, "disagree": 0}, "mean_difference": 0.025, "mean_absolute_difference_as_percent_of_the_mean_size": 1.2, "mean_absolute_difference_in_changes_between_members_as_percent_of_their_mean_size": 5.2}, "RPBE against r²SCAN+rVV10": {"on_each_member's_sign": {"agree": 2, "disagree": 0}, "on_each_pair's_order": {"agree": 1, "disagree": 0}, "mean_difference": 1.31, "mean_absolute_difference_as_percent_of_the_mean_size": 63.5, "mean_absolute_difference_in_changes_between_members_as_percent_of_their_mean_size": 39.7}}}]}